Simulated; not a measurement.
{"formula": "Zr3Ge", "space_group": "P4_2/n", "property": "dilute substitutional solute", "of": {"solute": "As"}, "method": {"name": "r²SCAN supercell, relaxed in a fixed cell and corrected for its strain", "program": "dft", "known_error": "In pure non-magnetic metals, plain r²SCAN missed 22 measured heats of solution by 0.13 eV on average and up to 0.5, 32 changes of volume by 0.6 Å³ and up to 3.8, with transition metals' the worst, and 18 bindings with a vacancy by 0.07 eV and up to 0.2, and all three heats at saturation were 0.3 to 0.7 eV too high; no compound was checked."}, "notes": ["One atom of As took the place of one of Ge or Zr in a supercell of 64 atoms that repeats every 11.0 Å, and the atoms were relaxed in the fixed cell. Each of four unlike sites was calculated.", "An element's sites are numbered in the order in which the structure lists them."], "structure": {"origin_choice": 2, "cell": {"a": 11.108, "c": 5.475}, "sites": [["Zr", "8g", 0.0342, 0.5701, 0.2425], ["Zr", "8g", 0.1106, 0.2229, 0.0287], ["Zr", "8g", 0.1434, 0.6682, 0.7174], ["Ge", "8g", 0.0454, 0.2083, 0.5371]], "relaxed_in": "r²SCAN", "starting_structure": "a calculated one from the Materials Project"}, "values": {"replaces": "Ge", "heat_of_solution_from_its_element_eV": -3.41, "chemical_potential_of_the_replaced_atom_for_that_heat_from_its_element_eV": -2.42, "heat_of_solution_at_saturation_eV": -0.07, "change_of_volume_Å3_per_solute_atom": -1.4}, "ground_state": {"method": "r²SCAN", "program": "dft", "energy_above_hull_meV_per_atom": 8, "magnetic_order": "none"}, "notes_on_the_results": {"notes": ["Its heat of solution on Ge is −3.41 eV, counted from black As (space group Cmce, not its usual form), so dissolving it gives off heat. That is for the growth of the host that favours the solute most, with a chemical potential, counted from the element at 0 K, of −2.42 eV for Ge, in equilibrium with elemental Zr and solid Zr₂Ge (structure by analogy). The heat would be −0.24 eV on Zr1, 0.03 eV on Zr3 and 0.97 eV on Zr2, in the growth that favours each. At saturation the heat on Ge is −0.07 eV, with chemical potentials, counted from the elements at 0 K, of −3.33 eV for As and −2.42 eV for Ge, in equilibrium with elemental Zr, solid Zr₂Ge (structure by analogy) and solid Zr₃As from the Materials Project. That heat depends on how stable solid Zr₂Ge really is, for which only a predicted structure was used. With little or no cost even then, it may dissolve far beyond the dilute limit, or form a compound that isn't listed.", "With the As on Ge, relaxing moves the nearest atoms: 9 Zr by under 0.01 Å. The As stays on the site, and as nearest neighbours has 9 Zr at 2.77 to 2.93 Å. By the cell's stress and the host's bulk modulus, each atom of As would shrink the crystal by 1.4 Å³, or 7% of a mean atom's volume. This state has no moments, and no run started with one on the solute.", "On Zr1 the As would change the volume by −2.9 Å³, ends 0.77 Å off the site, and has 2 Ge at 2.75 to 2.94 Å and 6 Zr at 2.84 to 3.09 Å. On Zr3 it would change the volume by +1.2 Å³, ends 0.95 Å off the site, and has 6 Zr at 2.73 to 3.01 Å and 2 Ge at 3.16 to 3.21 Å. On Zr2 it would change the volume by −0.3 Å³, ends 0.70 Å off the site, and has 6 Zr at 2.69 to 3.22 Å and 2 Ge at 2.73 to 2.94 Å.", "No site between the atoms was calculated. Each cell was relaxed again after the As had been pushed 0.3 Å off its place, so that no symmetry could hold it. That gained no more than 0.02 eV. A lower form may still have been missed. Zero-point motion and the entropy of vibrations are left out."]}, "run_times": {"this_property": ["Choice of a supercell: 3 s on 16 vCPUs (Intel Xeon).", "r²SCAN single point (32 atoms, 216 k-points): 95 s on 4 vCPUs (Intel Xeon 6975P-C).", "r²SCAN single point, 10 runs: from 29 s (32 atoms, 216 k-points) to 28 min (64 atoms, 108 k-points, spin-polarised) on 16 vCPUs (AMD EPYC), summing to 1.8 h.", "r²SCAN relaxation in a fixed cell, 14 runs (64 atoms, 3×3×3 k-mesh): from 1.7 min (5 steps) to 15 min (spin-polarised, 4 steps) on 16 vCPUs (AMD EPYC), summing to 78 min.", "Together these used 50 vCPU-hours.", "Its runs, timed or not, include those on the perfect crystal, but not any shared ones behind its elements' energies and its competing phases."]}}